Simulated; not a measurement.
{"formula": "CaAu2(SO4)4", "space_group": "C2/m", "property": "lattice thermal conductivity", "of": {"temperature_K": 600}, "method": {"name": "the phonons' Boltzmann equation with three-phonon, four-phonon and isotope scattering, and wave-like tunnelling between branches, on forces from r²SCAN", "program": "The DFT code, phono3py 4.13 and FourPhonon 1.3, with our own scripts for the force constants", "known_error": "In our test of r²SCAN near 300 K on 7 crystals with such strongly damped phonons, it was typically a factor of 1.4 from the measured value, and mostly too low."}, "notes": ["The crystal is taken as perfectly ordered, and any mixing of its elements on one kind of site, as in a solid solution, would usually lower the conductivity, and greatly if their masses differ widely.", "The conductivity is a mean over directions, for the perfect lattice as it is at 0 K, whether or not that survives to this temperature.", "The force constants were fitted to the forces in 70 randomly displaced supercells, with Born charges found by perturbation theory with r²SCAN.", "The strongest bonds set the cubic forces' share, which says little of a loosely held atom.", "The carriers' medians are weighted by the heat that each mode carries, and that of the free path needn't be the product of the other two. These medians follow whichever modes still carry the heat, so more scattering can raise them.", "The carriers' speed along a direction is only its part that way, and the figures that name no direction are of the mean.", "Branches are counted from the lowest at each wavevector.", "The phonons' mesh has 250 wavevectors, and a listed mode's share of the heat is that of all its equivalent wavevectors together. The modes nearest Γ also stand for the longer waves that the mesh misses, so their shares, and those of the lowest frequencies, depend on the mesh. The four-phonon rates are sampled at random, so the lifetime and share of a mode that is scattered mostly that way can be far off.", "Tunnelling between branches is in the conductivity, and is left out of the shares of the heat and of the medians.", "An element's sites are numbered in the order in which the structure lists them.", "Wavevectors q are in the reciprocal axes of the conventional cell.", "The values leave out spin–orbit coupling.", "The remaining notes are on the crystal's structure and ground state.", "In our tests on compounds of Rh, Ir, Pd, Pt or Au with oxygen or a halogen, the gap in r²SCAN was typically 30 to 50% narrower than HSE06's, which may itself be too wide."], "caution": "Some of these results are doubtful; see the notes after them.", "values": {"conductivity_W_per_m_K": 1.4, "conductivity_by_axis_W_per_m_K": {"a": 0.76, "b": 2.4, "c": 0.86}, "principal_conductivities_W_per_m_K": [0.65, 1.1, 2.4], "isotopically_pure_conductivity_W_per_m_K": 1.4, "conductivity_in_100_nm_grains_W_per_m_K": 1.3, "conductivity_by_axis_within_one_100_nm_grain_W_per_m_K": {"a": 0.7, "b": 2.2, "c": 0.8}, "frequency_below_which_heat_is_carried_in_100_nm_grains_cm-1": {"50%": 62, "90%": 572}, "percent_of_heat_by_the_lowest_three_branches_in_100_nm_grains": 52, "lattice_thermal_diffusivity_mm2_per_s": 0.56, "isochoric_heat_capacity_MJ_per_m3_K": 2.47, "heat_carriers": {"median_free_path_nm": 4.6, "median_speed_km_per_s": 2.1, "median_lifetime_ps": 2.2, "percent_of_heat_capacity_that_carries_half_the_heat": 2.0}, "heat_carriers_along_the_best_direction": {"median_speed_km_per_s": 2.0, "median_lifetime_ps": 2.0, "percent_of_heat_capacity_that_carries_half_the_heat": 2.0}, "heat_carriers_along_the_worst_direction": {"median_speed_km_per_s": 1.4, "median_lifetime_ps": 2.8, "percent_of_heat_capacity_that_carries_half_the_heat": 0.46}, "frequency_below_which_heat_is_carried_cm-1": {"50%": 51, "90%": 558}, "percent_of_heat_by_frequency_cm-1": {"0 to 100": 70, "100 to 200": 8, "200 to 300": 5, "300 to 400": 2, "400 to 500": 4, "500 to 600": 4, "600 to 700": 3, "over 700": 4}, "percent_of_heat_by_branch": {"1": 13, "2": 23, "3": 20, "4": 6, "5": 4, "6": 2, "7 to 69": 32}, "modes_that_carry_the_most_heat": [{"branch": 3, "at": "q = (0, 1/5, 0)", "equivalent_wavevectors": 2, "frequency_cm-1": 40, "speed_km_per_s": 5.0, "lifetime_ps": 6.8, "percent_of_heat": 3.0}, {"branch": 3, "at": "q = (1/5, 1/5, −1/5)", "equivalent_wavevectors": 4, "frequency_cm-1": 44, "speed_km_per_s": 4.6, "lifetime_ps": 4.1, "percent_of_heat": 2.7}, {"branch": 3, "at": "q = (1/5, 1/5, 0)", "equivalent_wavevectors": 4, "frequency_cm-1": 42, "speed_km_per_s": 4.3, "lifetime_ps": 3.7, "percent_of_heat": 2.1}, {"branch": 3, "at": "q = (1/5, 0, −1/5)", "equivalent_wavevectors": 2, "frequency_cm-1": 25, "speed_km_per_s": 2.9, "lifetime_ps": 12, "percent_of_heat": 1.9}, {"branch": 2, "at": "q = (1/5, 1/5, 0)", "equivalent_wavevectors": 4, "frequency_cm-1": 29, "speed_km_per_s": 2.8, "lifetime_ps": 7.0, "percent_of_heat": 1.7}, {"branch": 2, "at": "q = (0, 1/5, 1/5)", "equivalent_wavevectors": 4, "frequency_cm-1": 28, "speed_km_per_s": 2.6, "lifetime_ps": 7.7, "percent_of_heat": 1.7}, {"branch": 2, "at": "q = (1/5, 0, 0)", "equivalent_wavevectors": 2, "frequency_cm-1": 16, "speed_km_per_s": 2.7, "lifetime_ps": 12, "percent_of_heat": 1.5}, {"branch": 3, "at": "q = (1/5, 0, 0)", "equivalent_wavevectors": 2, "frequency_cm-1": 30, "speed_km_per_s": 3.4, "lifetime_ps": 6.9, "percent_of_heat": 1.4}], "heat_capacity_weighted_anharmonic_linewidth_percent_of_frequency": 4.8, "that_linewidth_without_four_phonon_scattering_percent": 3.2, "cubic_forces_at_classical_thermal_displacements_percent_of_harmonic": 18, "four_phonon_percent_of_heat_carrying_phonons_scattering": 25, "tunnelling_percent_of_conductivity": 27}, "structure": {"cell": {"a": 9.098, "b": 8.933, "c": 8.687, "beta": 110.86}, "sites": [["Ca", "2a", 0, 0, 0], ["Au", "2c", 0, 0, 0.5], ["Au", "2d", 0, 0.5, 0.5], ["S", "8j", 0.1634, 0.2493, 0.7411], ["O", "8j", 0.0168, 0.3479, 0.674], ["O", "8j", 0.1378, 0.1576, 0.8654], ["O", "8j", 0.1691, 0.1527, 0.5972], ["O", "8j", 0.1956, 0.1615, 0.2105]], "relaxed_in": "r²SCAN", "starting_structure": "a guess, made by putting other elements into another crystal's structure, and relaxing or resizing it with learned potentials"}, "ground_state": {"method": "r²SCAN", "program": "dft", "energy_above_hull_meV_per_atom": 0, "magnetic_order": "none"}, "notes_on_the_results": {"notes": ["The direction of the lowest principal value lies 28° from a.", "The conductivity would be 30% higher without four-phonon scattering, and unchanged in the relaxation-time approximation.", "Our own correction for the longest sound waves, which phono3py's mesh samples poorly, gives 8% of the conductivity.", "The grains' walls are taken to scatter every phonon. The conductivity in grains includes 0.37 W/(m K) of tunnelling, which was calculated again with the walls' scattering added to the modes' widths. The values by axis within one grain include tunnelling.", "Tunnelling isn't calculated again for the mean values without four-phonon scattering and with one isotope of each element, but is held at 0.37 W/(m K).", "By the fitted force constants, the lowest optical mode at Γ is 87 cm⁻¹, with 66% of its kinetic energy on Au (50% on Au2 and 15% on Au1) and 28% on O (13% on O2); and the lowest mode of the waves that double the cell, at q = (0, 0, 1/2), is 32 cm⁻¹, moving the atoms mostly along b, with 55% of its kinetic energy on Au (29% on Au2 and 27% on Au1), 30% on O and 14% on S. Under 40 cm⁻¹ the fit can be off by tens of cm⁻¹, and can hide a weak instability. A mode can be low because its atoms are heavy, so these shares needn't show which atom is held most loosely.", "At 600 K its phonons are strongly damped. Heat then also shifts their frequencies, which is left out, and can change the value by a third or more.", "A separate calculation of its harmonic spectrum, by frozen waves, found no imaginary mode at its own wavevectors."]}, "run_times": {"this_property": ["Drawing of randomly displaced supercells: 2 s on 4 vCPUs (AMD EPYC).", "r²SCAN single point, 70 runs: from 6 s (92 atoms, 2 k-points) to 23 s (92 atoms, 4 k-points) on 16 vCPUs, summing to 14 min.", "r²SCAN single point, 4 runs (115 atoms, 1 k-point): 25 to 27 s each on 4 vCPUs (AMD EPYC), summing to 1.7 min.", "r²SCAN DFPT permittivity and Born charges with their ground state (23 atoms, 45 k-points, further k-points of its own for the field's response): 22 s on 16 vCPUs (AMD EPYC).", "phono3py and FourPhonon, phonon Boltzmann transport with three-phonon scattering and randomly sampled four-phonon processes, after a fit of force constants to given forces (23 atoms, 250 three-phonon q-points): 6.0 min on 16 vCPUs (AMD EPYC).", "Together these used 5.5 vCPU-hours."]}}